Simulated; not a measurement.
{"formula": "DyCuGe", "space_group": "P6_3mc", "property": "sound speeds, the Debye temperature, and rough estimates of the thermal conductivity", "method": {"name": "Christoffel's equation for sound, starting from the crystal as relaxed in r²SCAN+D4", "program": "dft", "run_in": "r²SCAN+D4", "by_quantity": ["Debye temperature, longitudinal speed of sound, transverse speed of sound: r²SCAN+D4, from the elastic constants"], "in_general": "The elastic constants, from strained cells in the ground state's own method, give the speeds and the Debye temperature. Cahill's model gives the conductivity of a glass, and Slack's formula a rough one for the crystal, with no scattering calculated and the anharmonicity guessed from Poisson's ratio. In our test on 51 measured crystals, with r²SCAN's elastic constants, Slack's was typically off by a factor of 2.6, either way. The ground state's own program gives the stresses. Our own scripts fit the elastic constants to them, and apply the published formulas.", "caveats": ["Our PAW files hold the 4f electrons of Dy in the core, as those of a trivalent ion, so its 4f moments and levels are left out unless a method treats that shell by name."]}, "structure": {"cell": {"a": 4.207, "c": 7.234}, "sites": [["Dy", "2a", 0, 0, 0], ["Cu", "2b", "1/3", "2/3", 0.2199], ["Ge", "2b", "1/3", "2/3", 0.7726]], "relaxed_in": "r²SCAN+D4", "starting_structure": "a calculated one from the Materials Project"}, "values": {"longitudinal_sound_speed_of_a_polycrystal_in_km/s": 4.45, "shear_sound_speed_of_a_polycrystal_in_km/s": 2.59, "Debye_mean_of_the_sound_speeds_in_km/s": 2.83, "highest_sound_speed_in_any_direction_in_km/s": 4.88, "lowest_sound_speed_in_any_direction_in_km/s": 1.93, "acoustic_impedance_of_a_polycrystal_in_MRayl": 39.8, "Debye_temperature_from_the_elastic_constants_in_K": 319, "least_lattice_thermal_conductivity_at_300_K_by_Cahill's_model_in_W/(m_K)": 0.71, "lattice_thermal_conductivity_at_300_K_by_Slack's_formula_in_W/(m_K)": null}, "notes_on_the_results": {"notes": ["Sound, from the elastic constants by the DFT code's r²SCAN+D4: in a polycrystal 4.45 km/s lengthwise and 2.59 in shear, from a bulk modulus of 96.8 GPa, a shear modulus of 60.0 GPa and a density of 8.94 g/cm³. Its acoustic impedance is 39.8 MRayl.", "The three waves' speeds in km/s are 4.86, 2.95 and 2.83 along a; 3.26, 2.95 and 2.95 along c. Over all directions they range from 1.93 to 4.88.", "Debye temperature: 319 K, from a mean speed of 2.83 km/s, which is over the single crystal's directions and weights the slowest waves most.", "Cahill's model gives 0.71 W/(m K) at 300 K for the conductivity that its lattice would have as a glass, which is roughly the least that it could have.", "In r²SCAN+D4 it is a metal, whose electrons carry and scatter heat, so Slack's estimate is left out.", "A scan of these strained cells with the program dftd4 found no sharp step in D4."]}, "run_times": {"this_calculation": ["r²SCAN+D4 relaxation in a fixed cell for the elastic constants, 5 runs (6 atoms, 2,560 k-points): from 46 s to 6.4 min (both of those: 5 steps) on 16 vCPUs, summing to 14 min.", "dftd4, D4 dispersion coefficients under strain (6 atoms): 1 s on 4 vCPUs (AMD EPYC).", "Together these used 3.8 vCPU-hours."]}}